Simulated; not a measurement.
{"formula": "Sr11Cd6Sb12", "space_group": "C2/m", "property": "refractive index and optical absorption", "method": {"name": "r²SCAN+rVV10 by independent particles, moved to HSE06's gap, without excitons, local fields, phonons or spin–orbit coupling", "program": "dft", "known_error": "In our tests on 54 crystals with direct gaps over 1.2 eV, it missed the refractive index measured below the gap by 3% on average, while Abbe numbers were about a quarter too high, and absorption near the edge was often only half the measured."}, "notes": ["Local fields, which are strong in a molecule or a molecular ion, would lower the index most along its bonds, and can halve the birefringence. If p, d or f levels of Sb form a band edge, spin–orbit coupling mixes them, which can brighten a weak or forbidden transition, though not one that parity forbids, and can shrink the spread between polarisations.", "The remaining notes are on the crystal's structure and ground state.", "Without spin–orbit coupling, a narrow gap in r²SCAN+rVV10 of a compound of Sb, Te, Hg or Tl can be too wide as well as too narrow.", "With spin–orbit coupling a gap in r²SCAN+rVV10 is usually too narrow, so it needn't be nearer the real one than the gap without."], "caution": "Some of these results are doubtful; see the notes after them.", "structure": {"cell": {"a": 32.944, "b": 4.776, "c": 12.617, "beta": 109.83}, "sites": [["Sr", "2a", 0, 0, 0], ["Sr", "4i", 0.0189, 0, 0.681], ["Sr", "4i", 0.1138, 0, 0.5062], ["Sr", "4i", 0.1261, 0, 0.0163], ["Sr", "4i", 0.2, 0, 0.343], ["Sr", "4i", 0.2785, 0, 0.1328], ["Cd", "4i", 0.2188, 0, 0.6677], ["Cd", "4i", 0.3998, 0, 0.255], ["Cd", "4i", 0.4527, 0, 0.7547], ["Sb", "4i", 0.0894, 0, 0.2329], ["Sb", "4i", 0.1495, 0, 0.7833], ["Sb", "4i", 0.2951, 0, 0.8646], ["Sb", "4i", 0.3088, 0, 0.4685], ["Sb", "4i", 0.4536, 0, 0.1161], ["Sb", "4i", 0.457, 0, 0.499]], "relaxed_in": "r²SCAN+rVV10", "starting_structure": "a measured one from the Crystallography Open Database"}, "values": {"refractive_index_at_long_wavelengths": 3.36, "electronic_permittivity": 11.3, "refractive_index_at_589_nm": 4.17, "refractive_index_at_589_nm_by_polarisation": {"at 6° from c": 4.07, "nearly perpendicular to the bc plane": 4.16, "along b": 4.28}, "birefringence_at_long_wavelengths": 0.206, "birefringence_at_589_nm": 0.206, "abbe_number": null, "onset_of_direct_absorption_at_1_per_μm_eV": 0.99, "onset_above_band_gap_eV": 0.21, "onset_of_direct_absorption_at_10_per_μm_eV": 1.96, "direct_absorption_at_589_nm_per_μm": 13, "efficiency_of_an_ideal_solar_cell_0.5_μm_thick_by_direct_absorption_percent": 21.8}, "ground_state": {"method": "r²SCAN+rVV10", "program": "dft", "energy_above_hull_meV_per_atom": 0, "magnetic_order": "none"}, "notes_on_the_results": {"notes": ["Every transition is moved up by 0.22 eV, which makes the least direct gap 0.80 eV, as in HSE06. The band gap in HSE06 is 0.78 eV, and without phonons nothing is absorbed between the two.", "The transition across r²SCAN+rVV10's least direct gap, at Γ, is weak: its Kane energy 2|p|²/m is 0.02 eV, as a mean over polarisations. The first transition at that point whose mean Kane energy is 1 eV or more lies 0.49 eV higher.", "Some polarisation reaches 1 per μm at 0.95 eV, and at 1.24 eV all of them do, a spread of 0.29 eV. The first polarisation lies nearly perpendicular to the ab plane and the last along b, 90° apart. In between, the strongest absorption falls back to 1.8 per μm, at 1.14 eV.", "Up to 8 eV, the mean ε₂, smoothed by 0.1 eV, has a peak of 18 at 3.2 eV.", "Light of 589 nm lies above the direct gap, so the index there is the real part of a complex one, which we haven't tested and which can change fast with the wavelength. The mean index rises by 0.3737 from 656 to 486 nm, for an Abbe number of 8.5, which doesn't count, since the crystal absorbs at or near those wavelengths.", "Sunlight (AM1.5G) offers 55.5 mA/cm² above the band gap of 0.78 eV, of which a film 500 nm thick on a mirror, with no reflection at its front, absorbs 47.6. With only the radiative loss of a perfect absorber with that gap, a film's efficiency would be 21.8%.", "Spin–orbit coupling, which is left out, narrows the least direct gap by 0.15 eV, and may move the onsets by as much.", "The onsets share the error of HSE06's gap. In our tests on 27 semiconductors to which it gave under 1 eV, HSE06 missed the measured gap by 0.2 eV on average.", "The remaining notes are on the crystal's structure and ground state.", "The ground state's band edges weren't searched for again with spin–orbit coupling, so its gap with that may be too wide."]}, "run_times": {"this_property": ["HSE06 single point with band energies (29 atoms, 10 k-points, bands at 3 k-points): 45 s on 32 vCPUs (AMD EPYC).", "r²SCAN+rVV10 single point with independent-particle optics (29 atoms, 40 k-points, 20-point k-mesh for the optics, 421 bands, k·p interpolation between the k-points): 1.8 min on 16 vCPUs (AMD EPYC).", "r²SCAN+rVV10 single point with independent-particle optics (29 atoms, 40 k-points, 1 k-point for the optics, 102 empty bands): 60 s on 16 vCPUs (AMD EPYC).", "Together these used 68 vCPU-minutes."]}}